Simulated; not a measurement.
{"formula": "Mg6In5Sn", "space_group": "Immm", "property": "orbital make-up of the electronic states", "method": {"name": "r²SCAN, with Löwdin's projections of the states", "program": "our DFT code", "known_error": "In our tests on 61 crystals, our DFT code and VASP agreed within 0.05 eV on a centre and 1 point on a share nine times in ten, but another choice of orbitals often changes a share by 10 to 60% of itself, and typically moves a centre by 0.1 eV, or by 0.3 for an early metal's d and 0.7 for a metal's p."}, "notes": ["Our DFT code projects the states on free atoms' orbitals, made orthogonal by Löwdin's method, and our own script averages over energy, so counts and shares are approximate.", "A shell's centre is the mean energy of the middle 80% of its filled states, over all its element's atoms, and its marks are the means around their 10% and 90% points. Its count includes its share of the bonds, so a formally empty shell has one too.", "Energies are from the Fermi level, and states are counted down to −17 eV. A shell may have gaps between its marks, so its centre is a mean and needn't be a level. Weight in a distant band can pull a mark far out, and the centre too.", "Densities of states are of both spins, and are converged to about 5%, except beside narrow peaks and in dips. Those at the Fermi level are averaged over about 0.1 eV, so beside a steep edge they take in its tail.", "The rest of the states lies in shells that aren't named, such as most elements' outer s, or in no orbital, as between the atoms. Most metals' empty p shells aren't projected on, so their neighbours' counts and shares take in part of that weight.", "These states are calculated without spin–orbit coupling, which would split In 5p and Sn 5p."], "structure": {"cell": {"a": 4.574, "b": 8.734, "c": 13.709}, "sites": [["Mg", "4g", 0, 0.2511, 0], ["Mg", "8l", 0, 0.2492, 0.3336], ["In", "2b", 0, 0.5, 0.5], ["In", "4i", 0, 0, 0.165], ["In", "4j", 0.5, 0, 0.3296], ["Sn", "2c", 0.5, 0.5, 0]], "relaxed_in": "r²SCAN", "starting_structure": "a calculated one from the Alexandria database"}, "values": {"filled_shells": {"In 5s": {"electrons_per_atom": 1.5, "centre_eV": -5.44, "lower_mark_eV": -8.5, "upper_mark_eV": -1.4}, "In 5p": {"electrons_per_atom": 2.8, "centre_eV": -3.05, "lower_mark_eV": -7.0, "upper_mark_eV": -0.6}, "Sn 5s": {"electrons_per_atom": 1.7, "centre_eV": -7.22, "lower_mark_eV": -9.5, "upper_mark_eV": -2.2}, "Sn 5p": {"electrons_per_atom": 3.3, "centre_eV": -3.05, "lower_mark_eV": -6.3, "upper_mark_eV": -0.7}}, "states_at_the_fermi_level_per_eV_per_atom": 0.37, "mean_states_per_eV_per_atom_in_ranges_from_the_fermi_level": {"−1.5 to 0 eV": 0.36, "−0.3 to 0 eV": 0.35, "0 to 0.3 eV": 0.38, "0 to 1.5 eV": 0.39}, "shares_at_the_fermi_level_percent": {"In 5p": 48, "In 5s": 11, "Sn 5p": 10, "Sn 5s": 2, "the rest": 29}, "states_at_the_fermi_level_per_eV_per_atom_of_its_element": {"In 5s": 0.099, "In 5p": 0.42, "Sn 5s": 0.079, "Sn 5p": 0.44}}, "ground_state": {"method": "r²SCAN", "program": "our DFT code", "energy_above_hull_meV_per_atom": 31, "magnetic_order": "none"}, "notes_on_the_results": {"notes": ["Within 1.5 eV of the Fermi level the density of states, per eV and atom and averaged over about 0.1 eV, is highest (0.43) at +1.45 eV. Within 1.5 eV of the Fermi level it is lowest (0.35) at −0.15 eV."]}, "run_times": {"this_property": ["Our DFT code, r²SCAN single point with density of states (12 atoms, 9×9×9 k-mesh, 16×16×16 k-mesh for the density of states): 70 s on 16 vCPUs (AMD EPYC)."]}}